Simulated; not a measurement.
{"formula": "Sr7Zr(BO3)6", "space_group": "R-3", "property": "point defect", "of": {"defect": "Nb on Zr's site"}, "method": {"name": "HSE06 supercell at one k-point, with the atoms held where r²SCAN left them after a search in PBEsol, and corrected for its size", "program": "VASP 6.6.1, with our DFT code for the band gap and the permittivities, and pydefect 0.10.1 for the correction"}, "notes": ["Charges from +1 to −3 were calculated, in a supercell of 64 atoms whose images lie 9.6 Å apart. There, at one mean-value k-point, away from Γ, VASP relaxed 22 defect structures with PBEsol, and then, with r²SCAN, the best at each charge that the defect held. A relaxation stops, often at its first step in the second functional, once it is predicted to gain under 4 meV more in the first or 8 meV in the second, and that gain is counted. One that runs out of steps may have up to 50 meV left. The size correction (after Kumagai and Oba) uses a static permittivity of 10.5 to 11.0 by axis.", "VASP then ran HSE06 on four of the defect's structures and on the perfect cell, with the atoms held. Those are the states that were stable in r²SCAN or might become so, with any other spin that lay lowest in PBEsol but that neither of the two could hold, and the hybrid hasn't tested any other charge. The valence-band top is the perfect cell's highest level, moved by r²SCAN's step from its k-point to the true top, and the gap of 5.9 eV is HSE06's by our DFT code.", "Where Nb has a partly filled d or f shell, its levels are less sure, since its structures and spins come from semilocal functionals, and a hybrid too can misplace such a shell.", "Each charge's spin was chosen at a k-point that splits degenerate levels, and in PBEsol unless another came close there, so a higher one may be the true one. Only the nearest neighbours are listed, so longer bonds may be left out.", "The remaining notes are on the crystal's structure and ground state.", "The gap in r²SCAN is typically 20 to 30% too narrow, by our tests."], "caution": "Some of these results are doubtful; see the notes after them.", "values": {"host_band_gap_eV": 5.86, "stable_charges": [1, 0, -1, -2], "transition_levels": [{"charges": "+1/0", "above_valence_band_eV": 3.15, "below_conduction_band_eV": 2.71}, {"charges": "0/-1", "above_valence_band_eV": 4.26, "below_conduction_band_eV": 1.6}, {"charges": "-1/-2", "above_valence_band_eV": 5.22, "below_conduction_band_eV": 0.64}]}, "structure": {"cell": {"a": 12.511, "c": 9.448}, "sites": [["Sr", "3a", 0, 0, 0], ["Sr", "18f", 0.0415, 0.4618, 0.3177], ["Zr", "3b", 0, 0, 0.5], ["B", "18f", 0.055, 0.1997, 0.2426], ["O", "18f", 0.0093, 0.7441, 0.7973], ["O", "18f", 0.0423, 0.1575, 0.3837], ["O", "18f", 0.0501, 0.8678, 0.1564]], "relaxed_in": "r²SCAN", "starting_structure": "a calculated one from the Materials Cloud three-dimensional crystals database, as copied in the data set Massive Atomic Diversity"}, "ground_state": {"method": "r²SCAN", "program": "our DFT code", "energy_above_hull_meV_per_atom": 0, "magnetic_order": "none"}, "notes_on_the_results": {"notes": ["As the Fermi level rises through the gap, the defect's charge goes from +1 to 0, then −1, then −2. (+1/0) lies 3.15 eV above the valence-band top and 2.71 eV below the conduction-band bottom. (0/−1) lies 4.26 eV above the valence-band top and 1.60 eV below the conduction-band bottom. (−1/−2) lies 5.22 eV above the valence-band top and 0.64 eV below the conduction-band bottom.", "Counting from the valence-band top, the study from r²SCAN's energies, in the same gap, has (+1/0) at 3.32 eV; (0/−1) at 4.30 eV; (−1/−2) at 5.15 eV.", "At a charge of +1, it has 6 O at 2.00 Å, where Zr had 6 O at 2.08 Å. At a charge of 0, with one unpaired electron and 95% of the atoms' spin on one Nb, it has 6 O at 2.08 Å, where Zr had 6 O at 2.08 Å. At a charge of −1, with two unpaired electrons and 95% of the atoms' spin on one Nb, it has 6 O at 2.13 to 2.21 Å, where Zr had 6 O at 2.08 Å. At a charge of −2, with three unpaired electrons and 95% of the atoms' spin on one Nb, it has 6 O at 2.27 Å, where Zr had 6 O at 2.08 Å.", "In the study in r²SCAN, the last electron at a charge of −2 is bound hardly more deeply, if at all, than one that traps itself in the perfect crystal, which gains 1.13 eV with its self-interaction avoided. So it may belong or pass to the host, and that charge may not be stable. HSE06 often makes so wide a gap too narrow, by a few tenths of an eV or, in the widest, by over 2 eV, so levels may lie further from one edge or both than is given, and one just inside the true gap may be missed."], "on_the_method": {"known_error": "Twenty donors' levels were 0.13 eV from measured ones on average, but the eight deeper than 0.1 eV were 0.3 off and the worst 1.2."}}, "run_times": {"this_property": ["Our DFT code, r²SCAN single point (32 atoms, 3×3×3 k-mesh): 14 s on 4 vCPUs (AMD EPYC).", "Our DFT code, HSE06 single point with band energies (32 atoms, 3×3×3 k-mesh, bands at 1 k-point): 97 s on 16 vCPUs (AMD EPYC).", "Our DFT code, r²SCAN single point with band energies (32 atoms, 54 k-points, bands at 4 k-points): 9 s on 16 vCPUs (AMD EPYC).", "Our DFT code, r²SCAN DFPT Γ-point phonons, permittivity and Born charges with their ground state (32 atoms, 3×3×3 k-mesh, further k-points of its own for the field's response): 60 s on 16 vCPUs (AMD EPYC).", "pydefect, finite-size charge corrections, 26 runs: 2 to 3 s each on 4 vCPUs, summing to 61 s.", "Its runs, timed or not, include those on the perfect crystal, and the semilocal search for the defect's structures."]}}